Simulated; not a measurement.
{"title": "Selective deposition: a molecule's loss from a full layer of BuSH [butanethiol] on bare TiN(100), by H₂ [hydrogen]", "notation": "A star marks what is bound to the surface. Where an atom or a bond is called the face's, it may be the layer's.", "scope": "Only a few sorts of loss were searched, and “the by-product” is whatever leaves the layer. The co-reactant has to react within the layer. Any that splits elsewhere on the metal and diffuses in is left out. No other isomer of what leaves was searched.", "series": [{"series": "Selective deposition: a molecule's loss from a layer of BuSH [butanethiol] on each surface, by H₂ [hydrogen]", "what_changes": "the surface"}, {"series": "Selective deposition: a molecule's loss from a layer of each inhibitor on bare TiN(100), by H₂ [hydrogen]", "what_changes": "the inhibitor"}, {"series": "Selective deposition: a molecule's loss from a layer of BuSH [butanethiol] on bare TiN(100), by each co-reactant", "what_changes": "the co-reactant"}], "method": {"slab": "The slab was cut from the bulk crystal, with 4 atomic layers. The lowest 2 are held at the bulk's places. Its pattern was then repeated in a wider cell. It carries a layer of C₄H₉S from BuSH, held by S–Ti bonds (BuSH → C₄H₉S* + ½ H₂), with 10 in the cell, or 5.6 per nm². Learned potentials proposed that packing, and it's full by our own criterion. For each sort of loss up to three molecules were tried, from the half that the potential finds better held (or the nearest pairs, for a disulfide), and the easiest is given. A weaker one may go sooner, and the last ones later. For this record DFT relaxed all but the 80 held atoms of the slab's 300 (Ti₈₀C₄₀H₉₀N₈₀S₁₀), in a periodic cell of 13.36 by 13.36 Å at 90° (1.78 nm²) that is 30 Å high.", "dft": "Plane-wave PAW DFT, with a cutoff of 510 eV (around which the plane waves fade out), a 2×2 mesh of k-points shifted from Γ by 0.5 and 0.5 of a step, Gaussian smearing of 0.2 eV and a dipole correction. Each gas is one molecule in a box, at the same cutoff. Structures were converged on r²SCAN+rVV10's own forces, to 0.03 eV/Å unless a doubt says otherwise, by our optimiser, in which a learned potential only chooses the next point. Each energy is then a single point with a search for lower electronic states, magnetic ones included. The values in optB88-vdW, rev-vdW-DF2 and RPBE are such single points on r²SCAN+rVV10's structures, and not those methods' own minima or saddles. RPBE has no dispersion term, so can put a state that dispersion binds, as it does a large adsorbed molecule, far too high.", "search_for_poses": "The bound state is the lowest unreacted one that the searches for reactions met, so only places near the reacting sites were tried.", "search_for_reactions": "The sorts of reaction were chosen by rule, from the molecule's groups and the face's sites. Each was searched with the potential PET-MAD (PET-MAD-S 1.6, learned from r²SCAN without spin), with D3(BJ) added, from many docked starts at a few sites of each kind, by climbing from half-made bonds and by driving them. DFT followed the likeliest paths of the likeliest sorts, going by their tops and by how firmly their products are held. A product is its own path's, and a lower one may lie at another site. A saddle has a negative curvature in DFT, and was followed down on both sides. No barrier was searched for between the gas, the bound state and a path's own start. A lower path, or another reaction altogether, may exist.", "warnings": "The optimiser's points go through the program's interface for dynamics, which can warn of a trajectory's energy whenever the search jumps to an unrelated structure. A real change of electronic state at a given structure shows against its single point, and is then listed as a doubt.", "states": "All of these are r²SCAN+rVV10's, unless a key names another method. An atom's number is its place in the cell, and a bonded neighbour is any atom within about 1.3 times the sum of the covalent radii, which at a saddle can be a mere contact. Energies count from the surface before the step, with any arriving gas far away. An imaginary wavenumber is from DFT's curvature along a direction that the optimiser's model gave, so its size is a lower limit. Where a molecule has no bound empty level, its LUMO is a state of its box. The dipole is the whole cell's, and is positive where its positive end is on top. Lists of vibrations hold the other atoms still, and so can give a smaller imaginary one. Positions are those of the molecule and the atoms that hold it, with the vacuum along +z."}, "known_errors": ["This method's transition states missed our check against measurements: r²SCAN+rVV10 put 18 of 19, mostly of small molecules on silicon and metals, lower against the gas than experiments do, and was off by 0.38 eV on average (76% of their mean size, or 3.7 decades in a rate at 250 °C), and rev-vdW-DF2 by 0.30 eV (59%). A second check judged r²SCAN+rVV10's mean errors by pass marks that we fixed beforehand. Its measurements are mostly of small molecules, and its desorptions mostly of weakly bound ones, near 200 K. The 55 free-energy barriers to desorption from metals were 22% off, mostly too high, which passes, but is no better than guessing one value for all (rev-vdW-DF2 was 30% off, mostly too low, and misses). Without Au and Ag r²SCAN+rVV10's error is 32%, which would miss. The 31 on bare oxides and graphite were 18% off, which passes (rev-vdW-DF2 was 29% off, and misses). The 20 prefactors of desorption were 1.5 decades off, mostly too high, which only just passes, but is no better than guessing one value for all. The 16 free-energy barriers to a first reaction on metals were 26% off, mostly too low, which misses (rev-vdW-DF2 was 26% off, mostly too low, and misses). The 14 free-energy barriers to a layer's decomposition on metals were 51% off, mostly too high, which misses, and is no better than guessing one value for all (rev-vdW-DF2 was 50% off, and misses). The worst was four times too high, in a perfect layer that left its fragments no free site, and 3 more layers gave no value. The 10 chances that a precursor reacts at a collision were 4.2 decades off, too high in 8, which misses, and is no better than guessing one value for all (rev-vdW-DF2 was 4.0 decades off, too high in 8, and misses). About half of those references are our estimates from the dose that saturates a face, whereas the calculation is for its best site. The 12 chances that H₂ or CH₄ reacts at a collision with a metal were 1.6 decades off, too high in 12, which passes (rev-vdW-DF2 was 1.0 decades off, too high in 10, and passes). The 43 full layers' densities were 27% off, which misses. On metals the outcome was right for 42 of 43 molecules that react on heating, and 18 of 27 that leave whole, which misses. Another 5 of its slowest cases hadn't ended. No rate was checked for a precursor of Mo, Ru or Hf, on a native oxide, or for any precursor on a layer.", "Outside the rates, energies are electronic ones, extrapolated to no smearing, with no zero-point, thermal or entropy terms and no spin–orbit coupling. They hold for this slab and coverage, and the slab's size wasn't varied for this case.", "The layer is one small, perfect patch, and its neighbours' rearranging adds noise to every energy. A molecule beside a gap, a step or an earlier loss may go much sooner. One that has made further bonds to the face or to its neighbours, which this layer leaves out, may go much later.", "These are calculated steps on ideal slabs, and no forecast of whether or where a film grows, even where the methods agree. A rule that we built on such steps called 22 of 50 published cases of selective deposition rightly (44%), where always saying “no selectivity” gets 25."], "doubts": ["Some of these results are doubtful; see the notes after them."], "reactions": [{"sort": "the group's replacement by the co-reactant", "equation": "C₄H₉S* + H₂ → BuSH + H* (path 1 of 2)", "reacting_bonds": {"where_the_path's_search_began": "at a Ti atom bonded to five N and one S, for the second molecule that was tried", "bonds_to_form": ["H302–S235"], "bonds_to_break": ["H301–H302"], "pairs_that_the_search_drew_together": ["H301–Ti125"], "bonds_free_to_break_or_stay": ["S235–Ti125", "S235–Ti130"]}, "outcome": "One saddle was found on the path.", "doubts": ["Some of these results are doubtful; see the notes after them."], "values": [{"quantity": "energy of the highest saddle, from the reactants apart", "eV": {"optB88-vdW": 1.33, "rev-vdW-DF2": 1.31, "RPBE": 1.33}}, {"quantity": "largest rise to a saddle on the path itself", "definition": "The energy of the saddle less that of the path's start. That minimum lies above the reactants apart, so the rise from the gas is larger.", "eV": {"optB88-vdW": 0.83, "RPBE": 0.56}}, {"quantity": "reaction energy with all the products on the surface, from the reactants apart", "eV": {"r²SCAN+rVV10": 0.98, "optB88-vdW": 0.98, "rev-vdW-DF2": 1.02, "RPBE": 1.08}, "agreement": "The slab's 3 methods with dispersion agree on the sign, and span 0.04 eV, or 4% of r²SCAN+rVV10's value. RPBE, without dispersion, has the same sign as r²SCAN+rVV10."}, {"quantity": "reaction energy with the by-product in the gas, from the reactants apart"}, {"quantity": "desorption energy of the by-product, which includes the surface's relaxation afterwards, with no barrier searched for"}], "states": [{"state": "the path's start", "is": "a minimum", "energy_eV": 0.49, "lengths_Å": {"H302–S235": 3.27, "H301–H302": 0.75, "H301–Ti125": 4.43, "S235–Ti125": 2.89, "S235–Ti130": 2.53}, "bonded_neighbours_Å": {"Ti125": "N105 2.06, N143 2.09, N157 2.10, N148 2.12, N160 2.12, S235 2.89", "Ti130": "N154 2.07, N153 2.08, N110 2.14, N148 2.15, N160 2.15, S235 2.53", "S235": "C234 1.82, Ti130 2.53, Ti125 2.89", "H301": "H302 0.75", "H302": "H301 0.75"}, "bader_charges_e": {"Ti125": 1.9, "Ti130": 1.92, "S235": -0.54, "H301": 0.0, "H302": -0.04, "sum over the atoms from the gas": -0.03}, "work_function_eV": 3.73, "dipole_e_Å": -1.13}, {"state": "the saddle", "is": "a saddle", "lengths_Å": {"H302–S235": 1.52, "H301–H302": 1.12, "H301–Ti125": 3.49, "S235–Ti125": 3.11, "S235–Ti130": 2.71}, "angles_deg": {"H301–H302–S235": 173, "Ti125–S235–H302": 72, "Ti130–S235–H302": 91}, "imaginary_wavenumber_per_cm": 402, "bonded_neighbours_Å": {"Ti125": "N105 1.99, N143 2.05, N157 2.08, N160 2.11, N148 2.11", "Ti130": "N154 2.07, N110 2.08, N153 2.08, N160 2.11, N148 2.13, S235 2.71", "S235": "H302 1.52, C234 1.82, Ti130 2.71", "H301": "Ti124 1.86", "H302": "S235 1.52"}, "bader_charges_e": {"Ti125": 1.88, "Ti130": 1.91, "S235": -0.4, "H301": -0.37, "H302": 0.19}, "work_function_eV": 3.63, "dipole_e_Å": -1.05, "other_bonds_since_the_reactants": "Ti124–H301 formed"}, {"state": "the path's end", "is": "a minimum", "energy_eV": 0.98, "lengths_Å": {"H302–S235": 1.35, "H301–H302": 3.56, "H301–Ti125": 3.79, "S235–Ti125": 3.54, "S235–Ti130": 2.76}, "bonded_neighbours_Å": {"Ti125": "N105 1.97, N143 2.06, N157 2.06, N160 2.09, N148 2.13", "Ti130": "N110 2.06, N154 2.07, N153 2.09, N160 2.09, N148 2.12, S235 2.76", "S235": "H302 1.35, C234 1.82, Ti130 2.76", "H301": "Ti129 1.91, Ti124 1.92", "H302": "S235 1.35"}, "bader_charges_e": {"Ti125": 1.87, "Ti130": 1.9, "S235": -0.03, "H301": -0.43, "H302": -0.05}, "work_function_eV": 3.56, "dipole_e_Å": -0.98, "other_bonds_since_the_reactants": "Ti124–H301 and Ti129–H301 formed"}, {"state": "the surface after the step", "is": "a minimum", "lengths_Å": {"H301–Ti125": 3.79}, "bonded_neighbours_Å": {"Ti125": "N105 1.98, N143 2.06, N157 2.07, N160 2.09, N148 2.12", "Ti130": "N110 1.97, N154 2.05, N153 2.07, N160 2.09, N148 2.12", "H301": "Ti129 1.92, Ti124 1.92"}, "bader_charges_e": {"Ti125": 1.89, "Ti130": 1.89, "H301": -0.42}, "work_function_eV": 3.73, "dipole_e_Å": -1.15, "other_bonds_since_the_reactants": "Ti124–H301 and Ti129–H301 formed"}, {"state": "the leaving gas", "is": "a molecule of C₄H₁₀S", "lengths_Å": {"H302–S235": 1.34}, "bonded_neighbours_Å": {"S235": "H302 1.34, C234 1.82", "H302": "S235 1.34"}, "bader_charges_e": {"S235": 0.0, "H302": -0.06}, "homo_lumo_gap_eV": {"r²SCAN+rVV10": 5.38}}], "vibrations_at_its_top": {"method": "r²SCAN+rVV10, harmonic, with imaginary wavenumbers written as negative", "moving_atoms": "C4H11S", "zero_point_energy_less_the_reactants_eV": 0.05, "wavenumbers_per_cm": [3153, 3094, 3089, 3079, 3051, 3026, 3008, 3001, 2987, 1496, 1489, 1482, 1470, 1456, 1420, 1395, 1374, 1329, 1316, 1300, 1238, 1231, 1219, 1116, 1081, 1067, 1029, 1014, 947, 907, 899, 778, 745, 721, 601, 406, 362, 271, 218, 191, 148, 137, 125, 118, 102, 65, 29, -348]}, "positions_Å": {"the saddle": "N105 4.01 12.02 10.24; N110 5.34 9.36 10.26; Ti124 1.39 10.69 12.67; Ti125 4.02 12.04 12.23; Ti130 5.34 9.35 12.33; N143 4.60 14.01 12.27; N148 6.02 11.37 12.35; N153 4.73 7.37 12.27; N154 7.29 8.64 12.30; N157 2.05 12.71 12.26; N160 3.35 10.04 12.22; C231 3.14 11.14 19.78; C232 3.46 10.10 18.72; C233 3.98 10.70 17.43; C234 4.33 9.63 16.41; S235 4.63 10.33 14.76; H236 4.04 11.70 20.07; H237 2.41 11.86 19.41; H238 2.74 10.68 20.69; H239 2.56 9.51 18.50; H240 4.20 9.38 19.12; H241 3.22 11.37 17.00; H242 4.87 11.32 17.62; H243 3.51 8.93 16.29; H244 5.22 9.07 16.70; H301 2.09 9.90 14.19; H302 3.16 10.16 14.43", "the surface after the step": "N105 4.01 12.02 10.24; N110 5.34 9.36 10.23; Ti124 1.39 10.63 12.63; Ti125 4.02 12.04 12.21; Ti129 2.66 8.10 12.62; Ti130 5.36 9.35 12.21; N143 4.60 14.01 12.25; N148 6.01 11.35 12.42; N153 4.72 7.39 12.24; N154 7.28 8.63 12.25; N157 2.06 12.70 12.26; N160 3.40 10.05 12.30; H301 1.99 9.34 13.92"}, "notes_on_the_results": {"doubts": ["The path's start lies 0.49 eV above the reactants apart. No path up to it was converged, so a higher saddle may lie there."]}}, {"sort": "the group's replacement by the co-reactant", "equation": "C₄H₉S* + H₂ → BuSH + H* (path 2 of 2)", "reacting_bonds": {"where_the_path's_search_began": "at a Ti atom bonded to five N and one S, for the first molecule that was tried", "bonds_to_form": ["H302–S193"], "bonds_to_break": ["H301–H302"], "pairs_that_the_search_drew_together": ["H301–Ti127"], "bonds_free_to_break_or_stay": ["S193–Ti127", "S193–Ti132"]}, "outcome": "One saddle was found on the path. The product has a lower form, which a learned potential found and DFT relaxed, and the way to it wasn't calculated.", "doubts": ["Some of these results are doubtful; see the notes after them."], "values": [{"quantity": "energy of the highest saddle, from the reactants apart", "eV": {"r²SCAN+rVV10": 1.05, "optB88-vdW": 1.1, "rev-vdW-DF2": 1.09, "RPBE": 1.21}, "agreement": "The slab's 3 methods with dispersion agree on the sign, and span 0.05 eV, or 5% of r²SCAN+rVV10's value. RPBE, without dispersion, has the same sign as r²SCAN+rVV10."}, {"quantity": "largest rise to a saddle on the path itself", "definition": "The energy of the saddle less that of the path's start. That minimum lies above the reactants apart, so the rise from the gas is larger.", "eV": {"r²SCAN+rVV10": 0.56, "optB88-vdW": 0.6, "rev-vdW-DF2": 0.57, "RPBE": 0.45}, "agreement": "The slab's 3 methods with dispersion span 0.04 eV, or 7% of r²SCAN+rVV10's value."}, {"quantity": "reaction energy with all the products on the surface, from the reactants apart", "eV": {"r²SCAN+rVV10": 0.93, "optB88-vdW": 0.97, "rev-vdW-DF2": 1.0, "RPBE": 1.12}, "agreement": "The slab's 3 methods with dispersion agree on the sign, and span 0.07 eV, or 8% of r²SCAN+rVV10's value. RPBE, without dispersion, has the same sign as r²SCAN+rVV10."}, {"quantity": "reaction energy with the by-product in the gas, from the reactants apart"}, {"quantity": "the same, with the product in its settled form", "eV": {"r²SCAN+rVV10": 1.83, "optB88-vdW": 1.99, "rev-vdW-DF2": 1.78, "RPBE": 0.06}, "agreement": "The slab's 3 methods with dispersion agree on the sign, and span 0.21 eV, or 11% of r²SCAN+rVV10's value. RPBE, without dispersion, has the same sign as r²SCAN+rVV10."}, {"quantity": "desorption energy of the by-product, which includes the surface's relaxation afterwards, with no barrier searched for"}], "states": [{"state": "the saddle", "is": "a saddle", "energy_eV": 1.05, "lengths_Å": {"H302–S193": 1.47, "H301–H302": 1.24, "H301–Ti127": 3.4, "S193–Ti127": 2.69, "S193–Ti132": 2.67}, "angles_deg": {"H301–H302–S193": 147, "Ti127–S193–H302": 94, "Ti132–S193–H302": 108}, "imaginary_wavenumber_per_cm": 700, "bonded_neighbours_Å": {"Ti127": "N107 2.04, N144 2.07, N145 2.08, N150 2.13, N149 2.14, S193 2.69", "Ti132": "N112 2.05, N156 2.06, N155 2.07, N150 2.13, N149 2.15, S193 2.67", "S193": "H302 1.47, C192 1.81, Ti132 2.67, Ti127 2.69", "H301": "Ti133 1.80", "H302": "S193 1.47"}, "bader_charges_e": {"Ti127": 1.89, "Ti132": 1.9, "S193": -0.35, "H301": -0.4, "H302": 0.18}, "work_function_eV": 3.58, "dipole_e_Å": -1.0, "other_bonds_since_the_reactants": "Ti133–H301 formed"}, {"state": "the path's end", "is": "a minimum", "energy_eV": 0.93, "lengths_Å": {"H302–S193": 1.35, "H301–H302": 2.1, "H301–Ti127": 3.44, "S193–Ti127": 2.82, "S193–Ti132": 2.75}, "bonded_neighbours_Å": {"Ti127": "N107 2.03, N145 2.07, N144 2.08, N150 2.11, N149 2.14, S193 2.82", "Ti132": "N112 2.04, N156 2.07, N155 2.07, N150 2.11, N149 2.14, S193 2.75", "S193": "H302 1.35, C192 1.81, Ti132 2.75, Ti127 2.82", "H301": "Ti133 1.71", "H302": "S193 1.35"}, "bader_charges_e": {"Ti127": 1.89, "Ti132": 1.9, "S193": -0.1, "H301": -0.42, "H302": 0.01}, "work_function_eV": 3.55, "dipole_e_Å": -0.97, "other_bonds_since_the_reactants": "Ti133–H301 formed"}, {"state": "the surface after the step", "is": "a minimum", "lengths_Å": {"H301–Ti127": 3.28}, "bonded_neighbours_Å": {"Ti127": "N107 1.98, N145 2.08, N144 2.08, N150 2.09, N149 2.10", "Ti132": "N112 1.97, N156 2.06, N155 2.07, N150 2.08, N149 2.11", "H301": "Ti133 1.69"}, "bader_charges_e": {"Ti127": 1.89, "Ti132": 1.9, "H301": -0.4}, "work_function_eV": 3.78, "dipole_e_Å": -1.19, "other_bonds_since_the_reactants": "Ti133–H301 formed"}, {"state": "the settled product", "bonded_neighbours_Å": {"Ti127": "H301 1.73, N145 2.08, N144 2.10, N150 2.11, N149 2.12, N107 2.21", "Ti132": "N112 1.98, N156 2.07, N155 2.07, N149 2.11, N150 2.12", "H301": "Ti127 1.73"}, "bader_charges_e": {"Ti127": 1.93, "Ti132": 1.89, "H301": -0.47}, "work_function_eV": 3.84, "dipole_e_Å": -1.24}], "notes_on_the_results": {"doubts": ["The path's start lies 0.49 eV above the reactants apart. No path up to it was converged, so a higher saddle may lie there."]}}], "notes_on_the_results": {"doubts": ["The layer is crowded, in that its weakest molecule gains up to 0.6 eV less than a lone one in r²SCAN+rVV10. Any one molecule's loss can relieve that, so a fast loss may only thin the layer.", "No bound state of the whole molecule was found."]}, "run_times": ["r²SCAN+rVV10 relaxation, with the learned potential PET-MAD choosing the steps, 8 runs (287 to 302 atoms): 148 to 613 s each on 32 vCPUs (AMD EPYC, Intel Xeon).", "r²SCAN+rVV10 single point, with a search for lower electronic states, 14 runs (287 to 302 atoms): 632 to 1,749 s each on 32 vCPUs (AMD EPYC, Intel Xeon).", "r²SCAN+rVV10 relaxation of a molecule in the DFT code, with the learned potential PET-MAD choosing the steps, 3 runs (2 to 15 atoms): 15 to 46 s each on 8 vCPUs (AMD EPYC).", "r²SCAN+rVV10 single point of a molecule in the DFT code, with a search for lower electronic states, 3 runs (2 to 15 atoms): 15 to 56 s each on 8 vCPUs (AMD EPYC).", "search for the step's paths with the learned potential PET-MAD and D3(BJ) (302 atoms): 8,855 s on 32 vCPUs (Intel Xeon).", "r²SCAN+rVV10 search for saddles and their ends in the DFT code, with the learned potential PET-MAD choosing the steps, 2 runs (302 atoms): 2,961 to 3,830 s each on 32 vCPUs (Intel Xeon).", "anneals by molecular dynamics, and relaxations with a learned potential, and not DFT, 2 runs (287 atoms): 28 to 69 s each on one shared H100.", "rev-vdW-DF2 single point, with a search for lower electronic states, 2 runs (287 to 300 atoms): 195 to 416 s each on 32 vCPUs (AMD EPYC, Intel Xeon).", "optB88-vdW single point, with a search for lower electronic states, 2 runs (287 to 300 atoms): 305 to 315 s each on 32 vCPUs (AMD EPYC, Intel Xeon).", "RPBE single point, with a search for lower electronic states, 2 runs (287 to 300 atoms): 281 to 936 s each on 32 vCPUs (AMD EPYC, Intel Xeon).", "rev-vdW-DF2 single point of a molecule in the DFT code, with a search for lower electronic states, 3 runs (2 to 15 atoms): 9 to 49 s each on 8 vCPUs (AMD EPYC, Intel Xeon).", "optB88-vdW single point of a molecule in the DFT code, with a search for lower electronic states, 3 runs (2 to 15 atoms): 10 to 49 s each on 8 vCPUs (AMD EPYC, Intel Xeon).", "RPBE single point of a molecule in the DFT code, with a search for lower electronic states, 3 runs (2 to 15 atoms): 5 to 31 s each on 8 vCPUs (AMD EPYC).", "rev-vdW-DF2 single points on 4 structures in the DFT code, with a search for lower electronic states, 2 runs (302 atoms): 815 to 1,211 s each on 32 vCPUs (AMD EPYC, Intel Xeon).", "optB88-vdW single points on 4 structures in the DFT code, with a search for lower electronic states, 2 runs (302 atoms): 1,236 to 1,744 s each on 32 vCPUs (Intel Xeon).", "RPBE single points on 4 structures in the DFT code, with a search for lower electronic states, 2 runs (302 atoms): 1,478 to 2,720 s each on 32 vCPUs (AMD EPYC).", "r²SCAN+rVV10 force constants by finite differences in the DFT code, 9 runs (287 to 302 atoms): 268 to 3,433 s each on 32 vCPUs (AMD EPYC, Intel Xeon).", "r²SCAN+rVV10 force constants by finite differences in the DFT code, 2 runs (2 to 15 atoms): 29 to 835 s each on 8 vCPUs (AMD EPYC)."]}